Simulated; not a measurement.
{"material": "amorphous As₁₉Se₃₇S₃₁Te₁₃", "nominal_atomic_percent": {"As": 19.0, "S": 31.0, "Se": 37.0, "Te": 13.0}, "how_its_cells_were_made": "A learned potential (a NEP) cooled 6 melts of about 100 atoms (starting temperature 1200 K) at 0.7 K/ps, under 0.3 GPa, and another, PET-MAD, annealed them. VASP, in r²SCAN+rVV10 without spin, then relaxed each glass's atoms and volume at 0 K. The melts were cooled under a load, which was chosen to bring six trial glasses near their measured densities. So fast a quench leaves more disorder than a real glass has, and the composition may really crystallise or unmix.", "cell": "Number 3 of 6. One cell's values scatter about the glass's.", "atoms_in_the_cell": {"As": 18, "S": 30, "Se": 36, "Te": 13}, "structure": {"method": "A learned potential's quench, last relaxed in r²SCAN+rVV10 by our DFT code.", "cubic_cell_side_angstrom": 14.027, "positions_angstrom": {"As": [[11.75, 8.16, 6.84], [10.48, 4.07, 7.58], [1.08, 2.14, 1.37], [2.3, 0.66, 8.01], [13.21, 13.11, 2.02], [12.55, 11.87, 10.26], [7.85, 11.72, 4.54], [1.22, 1.34, 4.79], [6.07, 13.58, 10.7], [9.57, 1.26, 3.72], [6.82, 7.18, 9.34], [1.51, 7.53, 10.56], [3.48, 11.45, 9.61], [2.82, 5.13, 3.61], [0.97, 9.99, 1.66], [6.1, 9.45, 7.07], [8.56, 1.52, 7.1], [7.19, 12.17, 13.75]], "S": [[10.81, 1.97, 6.86], [8.27, 3.64, 8.0], [11.59, 9.92, 5.47], [6.94, 11.65, 11.61], [6.28, 7.17, 7.14], [9.14, 7.08, 9.16], [5.27, 12.6, 8.79], [9.27, 4.62, 2.12], [10.67, 4.9, 5.46], [9.61, 8.04, 10.9], [13.47, 10.69, 0.1], [13.72, 3.34, 8.06], [3.99, 11.6, 2.48], [1.83, 13.03, 9.53], [5.36, 1.65, 7.42], [13.3, 7.5, 11.0], [5.5, 2.39, 9.31], [2.74, 2.99, 0.02], [7.33, 5.28, 2.17], [6.04, 12.83, 5.34], [9.36, 0.66, 12.39], [10.63, 11.41, 11.39], [6.59, 9.43, 9.32], [6.51, 3.85, 11.95], [5.37, 13.52, 0.07], [7.98, 9.32, 1.67], [4.98, 5.15, 12.21], [0.63, 4.62, 3.57], [14.02, 7.98, 4.03], [6.52, 9.99, 0.4]], "Se": [[0.69, 0.02, 0.24], [11.64, 5.3, 12.93], [13.92, 1.19, 7.82], [9.15, 1.92, 10.61], [3.29, 6.95, 5.22], [9.38, 4.84, 12.32], [8.32, 10.28, 6.45], [8.68, 0.11, 9.09], [6.74, 2.73, 13.88], [9.69, 13.28, 5.14], [2.46, 3.95, 6.77], [5.95, 0.05, 3.52], [10.06, 10.0, 9.79], [0.67, 3.4, 11.79], [12.24, 3.87, 0.67], [7.19, 1.98, 4.0], [9.97, 6.97, 5.57], [2.99, 10.9, 0.6], [1.97, 5.08, 0.08], [9.3, 0.36, 1.58], [13.8, 7.17, 6.04], [3.37, 10.23, 4.05], [2.88, 9.94, 7.77], [2.2, 13.45, 5.88], [12.57, 6.23, 9.39], [9.43, 8.09, 0.63], [0.58, 11.68, 3.33], [10.49, 11.33, 2.46], [3.0, 4.84, 8.87], [2.7, 1.25, 2.92], [3.41, 6.23, 1.55], [1.0, 9.41, 9.08], [2.02, 8.53, 12.69], [11.54, 12.55, 8.14], [12.8, 0.21, 10.87], [13.1, 0.8, 3.71]], "Te": [[13.1, 11.5, 6.45], [6.82, 5.57, 4.48], [5.97, 7.25, 13.11], [13.16, 6.22, 2.5], [3.19, 2.76, 10.36], [4.34, 8.86, 11.66], [12.7, 3.75, 10.42], [11.66, 9.49, 1.47], [11.81, 0.27, 13.16], [4.75, 3.31, 5.7], [3.83, 13.53, 12.22], [5.05, 8.16, 3.87], [9.32, 2.9, 0.24]]}}, "density": {"method": "The volume that VASP's r²SCAN+rVV10 gave after the learned potential's quench.", "known_error": "It was about 4% under the measured density in 32 chalcogenide glasses and films.", "g_per_cm3": 4.1}, "thermal_conductivity": {"method": "Calculated by the harmonic theory of Allen and Feldman, in r²SCAN+rVV10 without spin, by our plane-wave PAW DFT code. That relaxed the cell's atoms again at its volume, to 0.003 eV/Å, and found its force constants by perturbation theory, at 300 eV and Γ. They were interpolated to 4×4×4 wavevectors. The long-ranged forces of the Born charges are left out in this cell, where the filled and empty levels at that k-point, which may be a defect's, lie within 0.5 eV, and the levels there are smeared by 0.05 eV. A mode's diffusivity sums its couplings to the others by the heat flux, and we gave that sum's delta function a Gaussian's standard deviation of 0.41 meV, which is four spacings of the lower half of the modes. The modes have Bose–Einstein statistics, and the structure is frozen at every temperature. Anharmonicity, the long free paths of sound waves, any electrons' heat and a film's interfaces are left out.", "known_error": "It usually reads low, and it failed its check on changes. For about 35 chalcogenide glasses and films at room temperature, it gave a median of about 0.75 of the measured value, and 0.6 to 1.15 for eight in ten. Most bulk selenides read about 0.7, as did Ge₂Sb₂Te₅, the best-measured film, while one laboratory's films and two Te-rich glasses mostly read high. It followed the changes among bulk Ge–Ga–Se glasses, but among like tellurides it did worse than assuming none. Other temperatures are unchecked, and many such glasses soften or crystallise below 600 K.", "at_300_k_w_per_m_k": 0.149, "along_x_y_and_z_at_300_k_w_per_m_k": [0.144, 0.142, 0.16], "by_temperature_w_per_m_k": {"100 K": 0.138, "150 K": 0.144, "200 K": 0.147, "250 K": 0.148, "300 K": 0.149, "400 K": 0.149, "500 K": 0.15, "600 K": 0.15}}, "run_times": ["r²SCAN+rVV10 relaxation, perturbation theory and Allen–Feldman sums in our DFT code (97 atoms): 715 s on 16 vCPUs (AMD EPYC)."]}